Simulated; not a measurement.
{"formula": "HfZr9Al2", "space_group": "P4/mmm", "property": "electric field gradients and quadrupole couplings", "method": {"name": "r²SCAN", "program": "dft", "known_error": "In our tests on 74 crystals, 83 quadrupole couplings of various elements lay typically 10% from the measured ones, and within 25% four times in five, though small ones can be far off."}, "notes": ["The gradients are for atoms at rest. Vzz is the tensor's principal value of largest size. A coupling is the size of eQVzz/h, for the isotope's tabulated quadrupole moment Q (Stone, IAEA, INDC(NDS)-0833, 2021). A site's number counts its element's sites in the structure's order.", "Spin–orbit coupling is left out, which can move the gradients at and beside Hf. In our tests it moved some heavy elements' by next to nothing, and Bi's in Bi₂Se₃ by over half."], "caution": "Some of these results are doubtful; see the notes after them.", "structure": {"cell": {"a": 4.429, "c": 13.318}, "sites": [["Hf", "1a", 0, 0, 0], ["Zr", "1c", 0.5, 0.5, 0], ["Zr", "2e", 0, 0.5, 0.5], ["Zr", "2h", 0.5, 0.5, 0.3388], ["Zr", "4i", 0, 0.5, 0.1726], ["Al", "2g", 0, 0, 0.3365]], "relaxed_in": "r²SCAN", "starting_structure": "a calculated one from the Alexandria database"}, "values": {"sites": {"Hf": {"Vzz_1e21_V_per_m2": -9.24, "asymmetry": 0.0, "isotope": "177Hf", "quadrupole_coupling_size_MHz": 753, "highest_NQR_line_MHz": 161}, "Zr1": {"Vzz_1e21_V_per_m2": 1.34, "asymmetry": 0.0, "isotope": "91Zr", "quadrupole_coupling_size_MHz": 5.7, "highest_NQR_line_MHz": 1.71}, "Zr2": {"Vzz_1e21_V_per_m2": -0.8, "asymmetry": 0.33, "isotope": "91Zr", "quadrupole_coupling_size_MHz": 3.4, "highest_NQR_line_MHz": 1.0}, "Zr3": {"Vzz_1e21_V_per_m2": null}, "Zr4": {"Vzz_1e21_V_per_m2": -1.48, "asymmetry": 0.94, "isotope": "91Zr", "quadrupole_coupling_size_MHz": 6.29, "highest_NQR_line_MHz": 1.68}, "Al": {"Vzz_1e21_V_per_m2": 0.35, "asymmetry": 0.0, "Vzz_axis": "along c", "isotope": "27Al", "quadrupole_coupling_size_MHz": 1.22, "highest_NQR_line_MHz": 0.367}}}, "ground_state": {"method": "r²SCAN", "program": "dft", "energy_above_hull_meV_per_atom": 43, "magnetic_order": "none"}, "notes_on_the_results": {"notes": ["In 10²¹ V/m², Vzz comes out as +0.12 (asymmetry 0.00) at Zr3. That isn't given as a value, since it changes much with the k-points.", "By Löwdin's projections, Al's p orbital along the axis of Vzz holds 0.86 electrons, and the two across it 0.88 each on average. These counts move charge from anions to cations, so they compare only between sites with like neighbours, and to about 0.03 electron. In our tests an imbalance of under 0.2 electron followed the gradient poorly.", "At Hf, Zr1, Zr2 and Zr4, a coarser mesh of k-points may change the gradient by up to a quarter, or by 0.04 × 10²¹ V/m² where it is small.", "Where the asymmetry is near 1, Vzz's sign and axis say little."]}, "run_times": {"this_property": ["r²SCAN single point with electric field gradients (12 atoms, 726 k-points): 12 s on 16 vCPUs (AMD EPYC).", "r²SCAN single point with electric field gradients (12 atoms, 384 k-points): 17 s on 4 vCPUs (AMD EPYC).", "r²SCAN single point (12 atoms, 384 k-points): 33 s on 4 vCPUs (AMD EPYC).", "Together these used 6.5 vCPU-minutes."]}}